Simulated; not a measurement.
{"formula": "BaGeO3", "space_group": "C2/c", "property": "Bader charges", "method": {"name": "r²SCAN, with Bader's analysis of the density", "program": "our DFT code", "known_error": "In our tests on over 100 crystals, our DFT code's and VASP's mean charges of an element differed by 0.01 e in the median, and by about 0.3 e at most, in perchlorates, where our DFT code's match a calculation with all the electrons."}, "notes": ["A Bader charge is not an oxidation state: in a salt it's usually smaller, and in an alloy it also counts how the atoms share the space.", "Our own script averages the atoms' charges, and gives any maximum of the density on a bond between two like atoms of a non-metal or metalloid to those atoms.", "The remaining notes are on the crystal's structure and ground state.", "The gap in r²SCAN is typically 20 to 30% too narrow, by our tests."], "values": {"mean_charges_e": {"Ba": 1.65, "Ge": 2.41, "O": -1.36}, "mean_basin_volumes_Å3": {"Ba": 25.2, "Ge": 8.7, "O": 18.2}}, "structure": {"cell": {"a": 13.221, "b": 7.651, "c": 11.681, "beta": 111.69}, "sites": [["Ba", "4c", 0.25, 0.25, 0], ["Ba", "8f", 0.0869, 0.2404, 0.4993], ["Ge", "4e", 0, 0.8319, 0.25], ["Ge", "8f", 0.1243, 0.4577, 0.2468], ["O", "4e", 0, 0.3635, 0.25], ["O", "8f", 0.0479, 0.069, 0.8919], ["O", "8f", 0.1093, 0.3078, 0.7484], ["O", "8f", 0.1253, 0.409, 0.1037], ["O", "8f", 0.2212, 0.4085, 0.3885]], "relaxed_in": "r²SCAN", "starting_structure": "a calculated one from the Alexandria database"}, "ground_state": {"method": "r²SCAN", "program": "our DFT code", "energy_above_hull_meV_per_atom": 0, "magnetic_order": "none"}, "notes_on_the_results": {"notes": ["The basins leave out 3% of the cell, where the density is under 0.001 electrons per bohr³."]}, "run_times": {"this_property": ["Our DFT code, r²SCAN single point with Bader charges (30 atoms, 75 k-points): 15 s on 16 vCPUs (AMD EPYC)."]}}